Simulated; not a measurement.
{"formula": "ZrFe4Zn8", "space_group": "I4/mmm", "property": "electric field gradients and quadrupole couplings", "method": {"name": "r²SCAN", "program": "dft", "known_error": "In our tests on 74 crystals, none a known magnet or with a U, 83 quadrupole couplings lay typically 10% from the measured ones, but small ones can be far off, and in four salts with nearly degenerate d orbitals Fe's Mössbauer splittings were mostly 1.6 to 3 times too large."}, "notes": ["The gradients are for atoms at rest. Vzz is the tensor's principal value of largest size. A coupling is the size of eQVzz/h, for the isotope's tabulated quadrupole moment Q (Stone, IAEA, INDC(NDS)-0833, 2021). A site's number counts its element's sites in the structure's order.", "The gradients are those of the magnetic state, whose order, uneven filling of the orbitals or slight distortion can give a site a gradient or an asymmetry that the structure's symmetry forbids. Where it makes a site's atoms differ, the largest is given. An NQR line leaves out the hyperfine field of that order, which would split it.", "The remaining notes are on the crystal's structure and ground state.", "r²SCAN puts the magnetic metals Cr, Fe and Co too low in energy beside many of their compounds, so one that has been made can seem unstable, most of all where that element is among its competing phases.", "r²SCAN can give a metal moments that are too large, or that the real one lacks, and can choose the wrong order."], "caution": "Some of these results are doubtful; see the notes after them.", "values": {"sites": {"Zr": {"Vzz_1e21_V_per_m2": 6.98, "asymmetry": 0.0, "isotope": "91Zr", "quadrupole_coupling_size_MHz": 29.7, "highest_NQR_line_MHz": 8.91}, "Fe": {"Vzz_1e21_V_per_m2": -8.75, "asymmetry": 0.59}, "Zn1": {"Vzz_1e21_V_per_m2": -5.28, "asymmetry": 0.16, "Vzz_axis": "at right angles to c", "isotope": "67Zn", "quadrupole_coupling_size_MHz": 15.6, "highest_NQR_line_MHz": 4.65}, "Zn2": {"Vzz_1e21_V_per_m2": -6.41, "asymmetry": 0.73, "Vzz_axis": "at right angles to c", "isotope": "67Zn", "quadrupole_coupling_size_MHz": 18.9, "highest_NQR_line_MHz": 5.23}}}, "structure": {"cell": {"a": 8.56, "c": 5.004}, "sites": [["Zr", "2a", 0, 0, 0], ["Fe", "8f", 0.25, 0.25, 0.25], ["Zn", "8i", 0.3404, 0, 0], ["Zn", "8j", 0.2815, 0.5, 0]], "relaxed_in": "r²SCAN", "starting_structure": "a calculated one from the Alexandria database"}, "ground_state": {"method": "r²SCAN", "program": "dft", "energy_above_hull_meV_per_atom": 97, "magnetic_order": "antiferromagnetic"}, "notes_on_the_results": {"notes": ["At Zr and Fe, a coarser mesh of k-points may change the gradient by up to a quarter, or by 0.04 × 10²¹ V/m² where it is small."]}, "run_times": {"this_property": ["r²SCAN single point with electric field gradients, 2 runs (13 atoms, spin-polarised): 68 s (500 k-points) and 2.0 min (1,215 k-points) on 16 vCPUs (Intel Xeon)."]}}